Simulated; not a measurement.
{"formula": "GdMnO3", "space_group": "Pnma", "property": "refractive index and optical absorption", "method": {"name": "r²SCAN+U by independent particles, moved to HSE06's gap, without excitons, local fields, phonons or spin–orbit coupling", "program": "dft", "known_error": "We have no test on magnets, and in our tests on 54 other crystals with direct gaps over 1.2 eV, it missed the refractive index measured below the gap by 3% on average."}, "notes": ["HSE06 can hold up moments and open a false gap in a compound that is really a metal, as many with one d electron or a mixed valence are.", "The onsets share the error of HSE06's gap. In our tests on 44 magnetic insulators of 3d metals, HSE06 missed the measured gap, mostly an edge of absorption, by 0.7 eV on average, and was usually too wide.", "Coordinates of k are in the reciprocal axes of the conventional cell.", "The remaining notes are on the crystal's structure and ground state.", "In our tests on oxides, the gap in r²SCAN with a U missed measured ones by 0.5 eV on average, and was about as often too wide as too narrow.", "r²SCAN+U can choose the wrong magnetic order, or give one to a crystal that really has none."], "caution": "Some of these results are doubtful; see the notes after them.", "values": {"refractive_index_at_long_wavelengths": 2.29, "electronic_permittivity": 5.23, "refractive_index_at_589_nm": 2.45, "refractive_index_at_589_nm_by_polarisation": {"along a": 2.45, "along b": 2.35, "along c": 2.55}, "birefringence_at_long_wavelengths": 0.12, "birefringence_at_589_nm": 0.208, "abbe_number": null, "onset_of_direct_absorption_at_1_per_μm_eV": 2.62, "onset_above_band_gap_eV": 0.8, "onset_of_direct_absorption_at_10_per_μm_eV": 2.91, "direct_absorption_at_589_nm_per_μm": 0.018, "efficiency_of_an_ideal_solar_cell_0.5_μm_thick_by_direct_absorption_percent": 7.1}, "structure": {"cell": {"a": 5.855, "b": 7.462, "c": 5.339}, "sites": [["Gd", "4c", 0.079, 0.25, 0.4832], ["Mn", "4a", 0, 0, 0], ["O", "4c", 0.4665, 0.25, 0.6061], ["O", "8d", 0.176, 0.5513, 0.7061]], "relaxed_in": "r²SCAN+U (U = 1.7 eV on Mn)", "starting_structure": "a measured one from the Crystallography Open Database"}, "measured": ["The measured optical gap is about 1.2 eV, taken as an indirect gap, at an unstated temperature, from a Tauc plot of absorption, on a sol-gel sample, taken here to be of the form with space group Pnma (Bukhari and Ahmad, Acta Physica Polonica A, 2016).", "A measured optical gap includes the effect of vibrations, which usually narrow it, by as much as 1 eV in the widest gaps. The exciton's binding lowers it too, and only some calculations include that. It can lie above a calculated one where the gap is indirect or forbidden, or where it is read from a Tauc plot, which depends on the kind of transition that is assumed."], "ground_state": {"method": "r²SCAN+U", "program": "dft", "energy_above_hull_meV_per_atom": 0, "magnetic_order": "ferrimagnetic"}, "notes_on_the_results": {"notes": ["Every transition is moved up by 1.35 eV, which makes the least direct gap 1.83 eV, as in HSE06. That is also its band gap.", "The transition across r²SCAN+U's least direct gap, at a point near k = (0, 0, 0.16), is forbidden or nearly so: its Kane energy 2|p|²/m is under 0.01 eV. No transition at that point up to 3.0 eV higher has a mean Kane energy of 1 eV.", "Direct absorption that is under 1 per μm, but can still matter in a thick piece, begins at the least direct gap of 1.83 eV.", "Some polarisation reaches 1 per μm at 2.61 eV, and at 2.93 eV all of them do, a spread of 0.32 eV. By axis, it is first reached at 2.61 eV along a, 2.93 eV along b and 2.64 eV along c.", "Up to 9 eV, the mean ε₂, smoothed, has peaks of 4.4 at 3.5 eV and 4.6 at 6.7 eV.", "Light of 589 nm lies above the direct gap, so the index there is the real part of a complex one, which we haven't tested and which can change fast with the wavelength. The mean index rises by 0.2390 from 656 to 486 nm, for an Abbe number of 6.1, which doesn't count, since the crystal absorbs at or near those wavelengths.", "Sunlight (AM1.5G) offers 18.9 mA/cm² above the band gap of 1.83 eV, of which a film 500 nm thick on a mirror, with no reflection at its front, absorbs 5.2. With only the radiative loss of a perfect absorber with that gap, a film's efficiency would be 7.1%. That is as uncertain as the absorption near the edge.", "The shift exceeds the gap that it corrects, so the strength of the absorption near the edge is uncertain. Where that absorption is strong, the index is uncertain too, even at long wavelengths. In a magnet one shift for all transitions is crude, and those within an ion's own shell, which colour many such crystals, are missing. r²SCAN+U misplaces the f levels of Gd, so the transitions from or to them are unreliable."]}, "run_times": {"this_property": ["HSE06 single point with band energies (20 atoms, 36 k-points, bands at 7 k-points, spin-polarised): 75 s on 16 vCPUs (AMD EPYC).", "r²SCAN+U single point with independent-particle optics (20 atoms, 160 k-points, 122 empty bands, spin-polarised): 14 min on 16 vCPUs (AMD EPYC).", "r²SCAN+U single point with independent-particle optics (20 atoms, 160 k-points, 1 k-point for the optics, 91 empty bands, spin-polarised): 5.2 min on 4 vCPUs (Intel Xeon Platinum 8259CL).", "Together these used 4.3 vCPU-hours."]}}